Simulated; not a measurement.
{"fragment": "PO", "formula": "PO", "face": "MnP-type RhSi(011)", "about": "Part of a survey of atoms and small clusters of C, B, Si and P, some with N or O, which a precursor or co-reactant might leave in the thermal atomic layer deposition of RhSi on itself. The slab was cut from the crystal at rev-vdW-DF2's lattice (a = 5.570, b = 3.107, c = 6.393 Å), and is 7.0 Å thick, with its lowest 50% of atoms held and Si outermost. In rev-vdW-DF2 it had the lowest surface energy of 38 endings of 9 low-index faces that aren't polar, each in its smallest cell, at chemical potentials midway between those of the film's equilibria with its two neighbouring solids. In rev-vdW-DF2's tests of this slab with Cl, CO and an adatom, a finer k-mesh than the energies' moved an energy of adsorption by up to 0.02 eV (1.2%), and more held layers by 0.05 eV (3.8%), where the percentages are of those energies' mean size. The film is taken to be this form of the crystal, though it may grow in another, or be amorphous.", "method": "Plane-wave PAW DFT. rev-vdW-DF2 made the structures and vibrations, from starts that learned potentials proposed, and r²SCAN+rVV10, optB88-vdW and RPBE are single points on those structures. optB88-vdW is close kin to rev-vdW-DF2, so their agreement shows little, and RPBE has no dispersion, so it binds large fragments too weakly. A star marks what is adsorbed. Each fragment is alone in its cell on a clean face, where a film that grows is crowded and rough. Energies are electronic, with no zero-point energy unless they say so. The slab is Rh48Si48, with its lowest 48 atoms held, in a cell of 1.58 nm² by 22.5 Å, with a dipole correction. Its k-mesh is 2×2 shifted for structures and 2×2 shifted for energies, which are extrapolated from a Gaussian smearing of 0.2 eV. Each energy had a search for lower electronic states. rev-vdW-DF2's also tested for a magnet, and the other methods have spin only where it found one. Free molecules and solids were relaxed in rev-vdW-DF2 too, in cells and meshes of their own, and each method has one cutoff for them and the slab. Atoms count as bonded within 1.22 times the sum of their covalent radii plus 0.1 Å, and hollows of different stacking aren't told apart. Wavenumbers are with the slab held still, so by the reduced mass the stretch of a bond to one of its atoms is too low, by up to about half where that atom is much the lighter.", "search": "The learned potential PET-MAD relaxed 40 starts, which were made by docking it at random sites. It then tried 16 changes to the lowest. Another learned potential relaxed 48 more starts. DFT relaxed 4 of the proposed structures.", "known_errors": ["Against 9 binding energies of H, O and small molecules on Ru, Rh and Ir, derived from measurements, the mean absolute error was 0.33 eV (29% of the mean size) in rev-vdW-DF2, 0.49 (43%) in r²SCAN+rVV10, 0.33 (29%) in optB88-vdW and 0.29 (25%) in RPBE. In rev-vdW-DF2, all of them were too strong. RPBE's error is mostly that of NH₃ and two alkanes, which it binds too weakly or not at all. In rev-vdW-DF2, 7 differences between them of over 0.2 eV (0.61 on average) were 25% off, and 100% had the right sign. So rev-vdW-DF2 missed our pass mark (0.2 eV and 25%, with differences under 50% off and 85% right in sign). Trends between faces are barely tested. No measured case had a halogen, a precursor or a large ligand, or was on Mo or a compound.", "No measured case had B, Si, P, a bare cluster or a C–C scission, and the error in an energy of formation grows with each atom.", "A random 75 early fragments were searched again, about three times as hard and from another seed. In rev-vdW-DF2 that found a state over 0.1 eV lower (3% of a mean formation energy) in 6 of them, by at most 0.8 eV. The larger ones among them had had about 50 to 65 starts on PET-MAD, where later ones have 112."], "formation_energy_eV": {"reaction": "H2O(g) + PH3(g) → PO* + 2.5 H2(g)", "rev-vdW-DF2": -1.52, "r²SCAN+rVV10": -1.44, "optB88-vdW": -1.58, "RPBE": -0.83, "range": "0.75 eV, 56% of their mean size (0.14 eV without RPBE)", "signs": "agree"}, "in_rev-vdW-DF2": {"bonded": "O to 1 Si; P to 2 Rh and 1 Si", "bonds_to_the_slab_Å": {"O1–Si(s)": [1.73], "P2–Rh(s)": [2.32, 2.39], "P2–Si(s)": [2.68]}, "own_bonds_Å": {"O1–P2": 1.67}, "bader_charge_e": -0.67, "bader_charges_e": {"O1": -1.5, "P2": 0.83}, "work_function_eV": {"clean": 4.84, "with_it": 4.98}, "d_band_centre_of_the_bonded_atoms_when_clean_eV": -2.06, "largest_move_of_a_slab_atom_Å": 0.27, "poses_and_their_eV_above_it_on_the_structures_mesh": [["O to 1 Si; P to 2 Rh and 1 Si", 0.0], ["O to 1 Si; P to 2 Rh and 1 Si", 0.22], ["O to 1 Si; P to 1 Rh and 2 Si", 0.3], ["O to 1 Si; P to 1 Rh and 2 Si", 0.35]], "structure_Å": "O1 0.00 0.00 1.67; P2 1.54 0.55 1.32; Si(s) -0.89 0.27 0.21; Rh(s) 1.07 1.52 -0.73; Rh(s) 3.01 -0.43 -0.27"}, "run_times": ["a search for a fragment's poses with the learned potential PET-MAD (98 atoms): 176 s on 16 vCPUs (AMD EPYC).", "relaxations with a learned potential, and not DFT (98 atoms): 6 s on one shared H100.", "rev-vdW-DF2 relaxation of a slab, 5 runs (96 to 98 atoms): 34 to 266 s each on 16 vCPUs (AMD EPYC, Intel Xeon).", "rev-vdW-DF2 single point on a slab, with a search for lower electronic states, 3 runs (96 to 98 atoms): 20 to 473 s each on 16 vCPUs (AMD EPYC, Intel Xeon).", "r²SCAN+rVV10 single point on a slab, with a search for lower electronic states, 2 runs (96 to 98 atoms): 98 to 149 s each on 16 vCPUs (AMD EPYC).", "optB88-vdW single point on a slab, with a search for lower electronic states, 2 runs (96 to 98 atoms): 34 s each on 16 vCPUs (AMD EPYC).", "RPBE single point on a slab, with a search for lower electronic states, 2 runs (96 to 98 atoms): 19 to 24 s each on 16 vCPUs (AMD EPYC).", "rev-vdW-DF2 force constants of an adsorbate by finite differences in the DFT code (98 atoms): 246 s on 16 vCPUs (AMD EPYC)."]}